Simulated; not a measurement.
{"series": "CoH(PF3)4* → CoH(PF3)3* + PF3* on CoSi(100)", "what_changes": "the layer that covers the face", "about": "These values are gathered from the members' own records, and the series may have further members that aren't given here. A pair of members is compared in the methods that have both. The methods disagree on it if two put it in opposite orders, each by more than any stated margin, and it's otherwise too close to tell if one is within that margin. Signs are counted likewise. A percentage is null where the mean size is within the margin. Agreement between methods doesn't show that they're right.", "quantities": [{"quantity": "the top above the free molecule, in eV", "methods_and_checks": ["Plane-wave PAW DFT. rev-vdW-DF2 made the structures and vibrations, from starts that learned potentials proposed, and r²SCAN+rVV10, optB88-vdW and RPBE are single points on those structures. optB88-vdW is close kin to rev-vdW-DF2, so their agreement shows little. RPBE has no dispersion, so it binds large fragments too weakly, to the slab and to each other. A star marks what is adsorbed. Energies are electronic, with no zero-point energy unless they say so. PET-MAD ran with D3 dispersion. A covered cell keeps its whole layer, and no barrier to getting through that is counted. Against 15 barriers of small molecules on Ru, Rh, Ir and NiAl, derived from measurements (three are those of functionals that match molecular beams, one of them RPBE), the mean absolute error was 0.41 eV (46% of the mean size) in rev-vdW-DF2, 0.50 (55%) in r²SCAN+rVV10, 0.35 (39%) in optB88-vdW and 0.16 (18%) in RPBE. On average rev-vdW-DF2 put the 7 from the gas 0.56 eV (77%) too low, the 5 splittings on the surface 0.29 eV (31%) too low and the 3 recombinations 0.28 eV (22%) too high. In rev-vdW-DF2, 29 differences between them of over 0.2 eV (0.87 on average) were 58% off, and 86% had the right sign. So rev-vdW-DF2 missed our pass mark (0.2 eV and 25%, with differences under 50% off and 85% right in sign). RPBE met it. Trends between faces are barely tested. No measured case had a halogen, a precursor or a large ligand, or was on Mo or a silicide. That check is of clean faces. Among spectators only two values were checked, water's binding among O on Ru and CO's barrier to burning among O on Rh (with 0.44 of a layer, against the measured 0.5), and the mean absolute error was 0.18 eV (20% of the mean size) in rev-vdW-DF2, 0.33 (37%) in r²SCAN+rVV10, 0.18 (21%) in optB88-vdW and 0.27 (30%) in RPBE. These are too few for a pass."], "members": [{"member": "none", "note": "On the lowest proposed path DFT couldn't converge this step's saddle, so the barrier is only an estimate, which may be too high or too low.", "rev-vdW-DF2": -0.26, "r²SCAN+rVV10": -0.42, "optB88-vdW": -0.48, "RPBE": 1.58}, {"member": "N(CH3)2*, 4 in the cell, or 2.6 a nm²", "note": "On the lowest proposed path DFT couldn't converge this step's saddle, so the barrier is only an estimate, which may be too high or too low. Its own record lists doubts.", "rev-vdW-DF2": 0.46, "r²SCAN+rVV10": 0.3, "optB88-vdW": 0.02, "RPBE": 3.02}, {"member": "PF3*, 4 in the cell, or 2.6 a nm²", "note": "The Co–F distance is already 2.29 Å in the minimum before this saddle, which is past what counts as a bond. Its own record lists doubts.", "r²SCAN+rVV10": -0.98, "optB88-vdW": -1.08, "RPBE": 1.27}, {"member": "I*, 6 in the cell, or 3.8 a nm²", "note": "Its own record lists doubts.", "rev-vdW-DF2": 0.62, "r²SCAN+rVV10": 0.63, "optB88-vdW": 0.27, "RPBE": 3.04}, {"member": "CH3*, 8 in the cell, or 5.1 a nm²", "note": "On the lowest proposed path DFT couldn't converge this step's saddle, so the barrier is only an estimate, which may be too high or too low. Its own record lists doubts.", "rev-vdW-DF2": 0.88, "r²SCAN+rVV10": 1.04, "optB88-vdW": 0.33, "RPBE": 3.47}, {"member": "Cl*, 10 in the cell, or 6.4 a nm²", "note": "Its own record lists doubts.", "rev-vdW-DF2": 0.84, "r²SCAN+rVV10": 0.85, "optB88-vdW": 0.46, "RPBE": 2.16}, {"member": "H*, 16 in the cell, or 10.2 a nm²", "note": "On the lowest proposed path DFT couldn't converge this step's saddle, so the barrier is only an estimate, which may be too high or too low.", "rev-vdW-DF2": 1.57, "r²SCAN+rVV10": 1.46, "optB88-vdW": 1.41, "RPBE": 3.7}, {"member": "Si*, 22 in the cell, or 14.1 a nm²", "rev-vdW-DF2": 0.6, "r²SCAN+rVV10": 0.74, "optB88-vdW": 0.36, "RPBE": 2.15}, {"member": "Si*, 24 in the cell, or 15.4 a nm²", "note": "Its own record lists doubts.", "r²SCAN+rVV10": 1.05, "optB88-vdW": 0.53, "RPBE": 1.93}]}]}